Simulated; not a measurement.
{"fragment": "Al(CH3CH(CH2)CH3)2(EtCp)", "formula": "AlC15H27", "abbreviations": {"CH3CH(CH2)CH3": "isobutyl, C4H9", "EtCp": "ethylcyclopentadienyl, C7H9"}, "face": "Ni₂Al₃(10-11)", "about": "Part of a network of reactions for the thermal atomic layer deposition of Ni2Al3 on itself. The slab was cut from the crystal at rev-vdW-DF2's lattice (a = 4.023, c = 4.895 Å), and is 8.5 Å thick, with its lowest 56% of atoms held and Al outermost. In rev-vdW-DF2 it had the lowest surface energy of 27 endings of 9 low-index faces that aren't polar, each in its smallest cell, at chemical potentials midway between those of the film's equilibria with its two neighbouring solids. In rev-vdW-DF2's tests of this slab with Cl, CO and an adatom, a finer k-mesh than the energies' moved an energy of adsorption by up to 0.01 eV (0.9%), a wider cell (where the site was the same) by 0.01 eV (0.9%), and more held layers by 0.04 eV (2.9%), where the percentages are of those energies' mean size.", "method": "Plane-wave PAW DFT. rev-vdW-DF2 made the structures and vibrations, from starts that learned potentials proposed, and r²SCAN+rVV10, optB88-vdW and RPBE are single points on those structures. optB88-vdW is close kin to rev-vdW-DF2, so their agreement shows little, and RPBE has no dispersion, so it binds large fragments too weakly. A star marks what is adsorbed. Each fragment is alone in its cell on a clean face, where a film that grows is crowded and rough. Energies are electronic, with no zero-point energy unless they say so. The slab is Al96Ni48, with its lowest 80 atoms held, in a cell of 1.93 nm² by 27.5 Å, with a dipole correction. Its k-mesh is 2×2 shifted for structures and 3×3 for energies, which are extrapolated from a Gaussian smearing of 0.2 eV. Each energy had a search for lower electronic states. rev-vdW-DF2's also tested for a magnet, and the other methods have spin only where it found one. Free molecules and solids were relaxed in rev-vdW-DF2 too, in cells and meshes of their own, and each method has one cutoff for them and the slab. Atoms count as bonded within 1.22 times the sum of their covalent radii plus 0.1 Å, and hollows of different stacking aren't told apart. Wavenumbers are with the slab held still, so by the reduced mass the stretch of a bond to one of its atoms is too low, by up to about half where that atom is much the lighter.", "search": "The learned potential PET-MAD relaxed 112 starts, which were made by docking it at random sites. It then tried 96 changes to the lowest. Another learned potential relaxed 144 more starts. DFT relaxed 4 of the proposed structures.", "known_errors": ["Against 9 binding energies of H, O and small molecules on Ru, Rh and Ir, derived from measurements, the mean absolute error was 0.33 eV (29% of the mean size) in rev-vdW-DF2, 0.49 (43%) in r²SCAN+rVV10, 0.33 (29%) in optB88-vdW and 0.29 (25%) in RPBE. In rev-vdW-DF2, all of them were too strong. RPBE's error is mostly that of NH₃ and two alkanes, which it binds too weakly or not at all. In rev-vdW-DF2, 7 differences between them of over 0.2 eV (0.61 on average) were 25% off, and 100% had the right sign. So rev-vdW-DF2 missed our pass mark (0.2 eV and 25%, with differences under 50% off and 85% right in sign). Trends between faces are barely tested. No measured case had a halogen, a precursor or a large ligand, or was on Mo or a compound.", "In all 26 whole reactions that were checked against tabulated enthalpies (of metal halides, carbonyls and RuO₄), all four methods put the way from the gaseous precursor to the film too far uphill, by a mean 1.6 to 1.9 eV a molecule (47% to 57% of the mean size). Their spread doesn't show this error, and how it's shared among the steps is unknown.", "A random 75 early fragments were searched again, about three times as hard and from another seed. In rev-vdW-DF2 that found a state over 0.1 eV lower (3% of a mean formation energy) in 6 of them, by at most 0.8 eV. The larger ones among them had had about 50 to 65 starts on PET-MAD, where later ones have 112."], "first_starts_that_became_something_else_on_PET-MAD": {"Al(CH3CH(CH2)CH3)(EtCp)* + CH3CH(CH2)CH3*": 4, "Al(CH3CH(CH2)CH3)2* + (EtCp)*": 1}, "adsorption_energy_eV": {"reaction": "Al(CH3CH(CH2)CH3)2(EtCp)(g) → Al(CH3CH(CH2)CH3)2(EtCp)*", "rev-vdW-DF2": -2.16, "r²SCAN+rVV10": -2.24, "optB88-vdW": -2.29, "RPBE": -0.19, "range": "2.10 eV, 122% of their mean size (0.13 eV without RPBE)", "signs": "agree"}, "formation_energy_eV": {"reaction": "Al(solid) + 15 CH4(g) → Al(CH3CH(CH2)CH3)2(EtCp)* + 16.5 H2(g)", "rev-vdW-DF2": 9.89, "r²SCAN+rVV10": 11.31, "optB88-vdW": 9.53, "RPBE": 14.3, "range": "4.77 eV, 42% of their mean size (1.78 eV without RPBE)", "signs": "agree"}, "desorption": {"about": "Whole, by detailed balance with an ideal gas, assuming that every collision sticks with no barrier, on 15 sites a nm². It may react sooner. The adsorbate's atoms vibrate harmonically on a rigid slab, with imaginary modes and those under 50 cm⁻¹ raised to that, which understates the entropy of what is loosely bound.", "°C": [200, 300, 400], "rev-vdW-DF2_zero_point_change_on_adsorbing_eV": -0.09, "free_energy_of_adsorption_at_10_Pa_eV": {"rev-vdW-DF2": [-0.64, -0.31, 0.01], "r²SCAN+rVV10": [-0.73, -0.4, -0.07], "optB88-vdW": [-0.77, -0.45, -0.12]}, "log10_rate_constant_per_s": {"rev-vdW-DF2": [-3.1, 0.9, 3.7], "r²SCAN+rVV10": [-4.0, 0.2, 3.1], "optB88-vdW": [-4.5, -0.2, 2.7], "range": [1.4, 1.1, 1.0]}, "unbound_at_this_structure_or_too_weakly_bound_for_a_rate_in": ["RPBE"]}, "in_rev-vdW-DF2": {"bonded": "Al to 2 Al; C to 1 Al (×4)", "bonds_to_the_slab_Å": {"Al1–Al(s)": [2.69, 2.81], "C36–Al(s)": [2.33], "C38–Al(s)": [2.07], "C40–Al(s)": [2.16], "C42–Al(s)": [2.12]}, "own_bonds_Å": {"Al1–C2": 2.01, "C2–C5": 1.53, "C5–C7": 1.53, "C5–C11": 1.53, "Al1–C15": 2.01, "C15–C18": 1.54, "C18–C20": 1.53, "C18–C24": 1.53, "C28–C32": 1.54, "C32–C35": 1.5, "C35–C36": 1.39, "C36–C38": 1.51, "Al1–C40": 2.35, "C38–C40": 1.57, "C35–C42": 1.46, "C40–C42": 1.56}, "bader_charge_e": -1.91, "bader_charges_e": {"Al1": 1.81, "C2": -0.64, "C5": 0.08, "C7": 0.02, "C11": 0.02, "C15": -0.65, "C18": 0.09, "C20": 0.02, "C24": 0.03, "C28": 0.04, "C32": 0.05, "C35": -0.06, "C36": -0.35, "C38": -0.55, "C40": -0.74, "C42": -0.5}, "work_function_eV": {"clean": 3.88, "with_it": 3.62}, "largest_move_of_a_slab_atom_Å": 0.31, "wavenumbers_cm-1": "31 44 47 55 58 74 80 86 89 91 100 119 131 152 164 179 187 194 221 233 240 259 271 275 284 318 344 352 371 376 379 414 461 468 533 541 585 603 620 639 648 683 750 779 788 798 814 851 878 879 895 922 931 934 939 941 946 960 972 976 998 1011 1020 1034 1039 1073 1134 1135 1152 1157 1163 1171 1172 1183 1188 1215 1242 1243 1257 1278 1293 1317 1331 1342 1345 1359 1360 1362 1380 1386 1420 1420 1428 1432 1440 1442 1444 1445 1449 1453 1456 1472 2605 2728 2840 2861 2878 2893 2895 2902 2907 2916 2922 2929 2933 2949 2962 2973 2977 2982 2984 2986 2995 2997 2998 3002 3017 3019 3064", "poses_and_their_eV_above_it_on_the_structures_mesh": [["Al to 2 Al; C to 1 Al (×4)", 0.0], ["Al to 2 Al; C to 1 Al (×3)", 0.09], ["Al to 2 Al; C to 1 Al (×4)", 0.1], ["Al to 3 Al; C to 1 Al (×3)", 0.25]], "structure_Å": "Al1 0.00 0.00 2.48; C2 0.77 -1.72 3.18; H3 1.02 -1.56 4.25; H4 1.74 -1.91 2.69; C5 -0.10 -2.98 3.08; H6 -0.31 -3.15 1.98; C7 0.63 -4.24 3.55; H8 0.02 -5.15 3.39; H9 0.85 -4.17 4.63; H10 1.59 -4.37 3.02; C11 -1.46 -2.84 3.76; H12 -2.08 -3.74 3.59; H13 -1.33 -2.71 4.84; H14 -2.02 -1.97 3.37; C15 -1.11 1.26 3.58; H16 -2.15 0.92 3.40; H17 -1.06 2.24 3.06; C18 -0.92 1.47 5.09; H19 -1.59 2.29 5.41; C20 0.51 1.90 5.46; H21 0.59 2.14 6.53; H22 0.83 2.79 4.90; H23 1.23 1.09 5.25; C24 -1.31 0.23 5.90; H25 -1.26 0.43 6.98; H26 -2.33 -0.10 5.66; H27 -0.63 -0.61 5.68; C28 5.29 2.52 4.60; H29 4.56 3.17 5.10; H30 5.03 1.48 4.82; H31 6.28 2.73 5.03; C32 5.31 2.77 3.08; H33 5.60 3.82 2.88; H34 6.09 2.13 2.62; C35 3.97 2.49 2.48; C36 2.98 3.43 2.26; H37 3.05 4.46 2.63; C38 1.65 2.77 1.98; H39 0.88 3.09 2.70; C40 1.96 1.24 2.10; H41 1.69 0.92 3.14; C42 3.52 1.15 2.11; H43 3.95 0.32 2.68; Al(s) -1.18 -0.11 0.07; Al(s) 1.47 0.47 0.14; Al(s) 3.65 3.81 0.07; Al(s) 0.98 3.20 0.07; Al(s) 4.32 0.93 0.16"}, "notes_on_the_results": {"doubts": ["It has a ring that lies on the slab, and holds its Al by only one carbon, so it's well on the way to splitting."]}, "run_times": ["a search for a fragment's poses with the learned potential PET-MAD (187 atoms): 2,722 s on 16 vCPUs (Intel Xeon).", "relaxations with a learned potential, and not DFT (187 atoms): 47 s on one shared H100.", "rev-vdW-DF2 relaxation of a slab, 5 runs (144 to 187 atoms): 128 to 2,709 s each on 16 vCPUs (AMD EPYC, Intel Xeon).", "rev-vdW-DF2 single point on a slab, with a search for lower electronic states, 2 runs (144 atoms): 99 to 707 s each on 16 vCPUs (AMD EPYC, Intel Xeon).", "r²SCAN+rVV10 single point on a slab, with a search for lower electronic states, 2 runs (144 to 187 atoms): 279 to 380 s each on 16 vCPUs (AMD EPYC, Intel Xeon).", "optB88-vdW single point on a slab, with a search for lower electronic states, 2 runs (144 to 187 atoms): 102 to 181 s each on 16 vCPUs (AMD EPYC, Intel Xeon).", "RPBE single point on a slab, with a search for lower electronic states, 2 runs (144 to 187 atoms): 76 to 99 s each on 16 vCPUs (AMD EPYC).", "a run of the DFT code that needed more memory, 2 runs (187 atoms): 361 to 563 s each on 16 vCPUs (AMD EPYC, Intel Xeon).", "rev-vdW-DF2 single point on a slab, with a search for lower electronic states, 2 runs (187 atoms): 403 to 505 s each on 32 vCPUs (AMD EPYC).", "rev-vdW-DF2 force constants of an adsorbate by finite differences in the DFT code, 8 runs (187 atoms): 1,009 to 3,274 s each on 16 vCPUs (AMD EPYC, Intel Xeon)."]}